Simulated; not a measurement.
{"reaction": "Si(nPr)(OMe)3 + HF → SiF(OMe)3 + C3H8", "what": "Exchange of nPr in trimethoxy(propyl)silane with HF, in the gas", "ligands": {"nPr": "propyl", "OMe": "methoxo"}, "about": "Each species is calculated as one uncharged molecule in vacuum, in its lowest form found, whatever its form in a real solid, liquid or vapour. Molecules are chosen to fill series, and some have never been made.", "series": ["Exchange of X in Si(OMe)3X with HF, in the gas", "Exchange of nPr in Si(nPr)(OMe)3 with a co-reactant, in the gas"], "method": {"program": "The DFT code, in Gaussian basis sets, with all electrons and scalar relativity (X2C).", "structures": "Shapes, conformers and spins were searched with the learned potential OrbMol-v2. The lowest few of each spin were then relaxed in PBE0-D3(BJ), which also gave the harmonic vibrations. That used x2c-TZVPPall on C and H, and the energies' basis on other atoms.", "energies": "Single points on those structures, each with a search for lower electronic states, in x2c-TZVPPall (quadruple zeta from K on) with added diffuse functions, and with no counterpoise correction. Open shells are unrestricted, and so is a singlet where that lowers it. Each species has the spin that is lowest in ωB97M-V, which is the main method. ωB97M(2) is a double hybrid.", "CCSD(T)": "On restricted Hartree–Fock orbitals, in x2c-TZVPPall, plus MP2's change on going to x2c-QZVPPall with added diffuse functions. Hf to Hg instead have cc-pwCVTZ-PP and cc-pwCVQZ-PP, with core potentials. The valence is correlated, with any shells just under it, and the rest is frozen. It isn't extrapolated to a complete basis.", "thermal_terms": "An ideal gas at 1 bar, of rigid rotors with PBE0-D3(BJ)'s unscaled harmonic vibrations. The entropy of modes under about 100 cm⁻¹ is damped by Grimme's formula. Only one conformer counts, so entropies and free energies of floppy molecules are rough. All the methods share these terms, and the spin–orbit shift.", "charges_and_bond_orders": "Intrinsic charges and spin populations come from the DFT code's own form of intrinsic atomic orbitals, and bond orders are Wiberg–Mayer indices in similar orbitals.", "spin_orbit_coupling": "Only degenerate radicals' first-order lowering is counted, from their PBE0 orbitals, or for a free atom from the DFT code's built-in PBE atom."}, "check_against_measurements": "On 30 measured exchange enthalpies (nearly all the mean, per ligand, of replacing all of a centre's halides, methyls or hydrides with HF or water), ωB97M-V is off by a mean of 5 kJ/mol (11%), and passes the marks that were set beforehand. Its changes between like molecules are 19% off, and 58 of the 58 clear ones have the right sign. The other methods' mean errors are PBE0-D3(BJ) 15% on 32, r²SCAN-D4 10% on 32, ωB97M(2) 9.7%, CCSD(T) 7.6%. Cases that the two ωB97M functionals were probably fitted to don't count for those.", "check_of_the_search": "Of 139 random reactions that were searched again, with 2.5 times the effort and other random starts, 0 of 263 species and 2 of 32 saddles came out over 4 kJ/mol lower. The largest fall in a barrier was 41 kJ/mol (13%). The reaction enthalpies moved by a mean of 0.1 kJ/mol (0.04%). That leaves out 1 whose repeat hadn't ended.", "products_less_reactants": {"enthalpy_at_298_K_kJ_per_mol": {"ωB97M-V": -150.2, "PBE0-D3(BJ)": -142.7, "r²SCAN-D4": -156.7, "ωB97M(2)": -150.4, "CCSD(T)": -153.0}, "agreement": "The 5 values agree on its sign. They span 14 kJ/mol, or 9% of ωB97M-V's.", "its_parts_kJ_per_mol": {"ωB97M-V electronic energy": -154.4, "spin–orbit shift": 0.0, "PBE0-D3(BJ) zero-point energy": 8.5, "heating to 298 K": -4.3}, "PBE0-D3(BJ)_entropy_at_298_K_J_per_mol_K": 15, "ωB97M-V_Gibbs_energy_at_1_bar_kJ_per_mol": {"298 K": -155, "500 K": -159, "700 K": -163}, "D3(BJ)_dispersion's_part_of_PBE0's_value_kJ_per_mol": 11.5}, "barrier": {"path": "One step, in the reactant's spin, in which one molecule of the co-reactant binds to the centre, and passes a hydrogen to the leaving ligand's donor atom. No other mechanism was searched, and one may be faster. Any complex of the two reactants isn't calculated here. Where a Lewis acid meets a base such as NH3 or H2O, the barrier from their complex can be higher by 100 kJ/mol or more.", "search": "It's the lowest found in 48 tries with the learned potential OrbMol-v2, refined in PBE0-D3(BJ). Only the potential's own saddle, which lies close by, was followed downhill to both sides.", "check_against_measurements": "This kind of step is unchecked, as the check had no such case. A check on 9 measured activation energies (of β-hydride elimination from alkyls of B, Al and Ga, and of the decay of SiH4, Si2H6 and GeH4) missed its marks, as only 5 gave a saddle in PBE0. With ωB97M-V added for such saddles, 9 of the same cases give one, and ωB97M-V is off by a mean of 10 kJ/mol (6.3%), and most on Si2H6, whose saddle lies under its products. Its changes between like molecules are 83% off, and too few are clear for a verdict.", "from_the_separate_reactants_to_the_saddle_without_tunnelling": {"enthalpy_at_298_K_kJ_per_mol": {"ωB97M-V": 128.6, "PBE0-D3(BJ)": 125.6, "r²SCAN-D4": 111.5, "ωB97M(2)": 136.7, "CCSD(T)": 141.2}, "agreement": "The 5 values agree on its sign. They span 30 kJ/mol, or 23% of ωB97M-V's.", "its_parts_kJ_per_mol": {"ωB97M-V electronic energy": 134.1, "spin–orbit shift": 0.0, "PBE0-D3(BJ) zero-point energy": 1.3, "heating to 298 K": -6.8}, "PBE0-D3(BJ)_entropy_at_298_K_J_per_mol_K": -161, "ωB97M-V_Gibbs_energy_at_1_bar_kJ_per_mol": {"298 K": 177, "500 K": 209, "700 K": 240}, "D3(BJ)_dispersion's_part_of_PBE0's_value_kJ_per_mol": -9.3}, "saddle_in_PBE0-D3(BJ)": {"imaginary_wavenumber_cm⁻¹": 837, "breaking": [{"bond": "F–H", "length_Å": 1.228, "order": 0.28}, {"bond": "Si–C", "length_Å": 2.102, "order": 0.42}], "forming": [{"bond": "C–H", "length_Å": 1.303, "order": 0.44}, {"bond": "Si–F", "length_Å": 2.016, "order": 0.26}], "moving_hydrogen's_intrinsic_charge_e": 0.34, "centre's_intrinsic_charge_e": 1.75, "atoms_Å": "Si 0.000 0.000 0.000; C 2.888 0.521 -2.180; C 2.853 0.558 -0.662; C 2.021 -0.573 -0.066; H 3.293 -0.425 -2.548; H 3.511 1.325 -2.576; H 1.887 0.639 -2.600; H 3.870 0.489 -0.267; H 2.454 1.513 -0.319; H 2.468 -1.543 -0.342; H 2.027 -0.593 1.024; C -0.452 2.041 1.658; O 0.456 1.094 1.147; H 0.070 2.641 2.405; H -1.306 1.553 2.137; H -0.820 2.702 0.869; C -1.220 0.735 -2.356; O -0.549 1.011 -1.151; H -2.139 0.168 -2.185; H -1.482 1.691 -2.812; H -0.592 0.167 -3.043; C -1.851 -1.983 0.453; O -1.019 -0.925 0.864; H -2.478 -2.255 1.302; H -1.267 -2.851 0.144; H -2.496 -1.692 -0.379; F 0.078 -1.458 -1.389; H 1.116 -1.115 -0.831"}}, "rates": {"method": "Transition-state theory for this one path, with no tunnelling or recrossing, for a free precursor molecule in 100 Pa of the co-reactant. It's capped where the step or its reverse would outrun the collisions of hard spheres 5 Å across. Where the two bind by over about 90 kJ/mol, most of the precursor can be held as their complex, and reacts more slowly than this. It's the forward rate alone, in the high-pressure limit, so a small molecule at a reactor's pressure can be far slower, and a surface far faster. The rates aren't checked against measurements, and an error of 10 kJ/mol changes one 8-fold at 300 °C. The methods share their entropies, whose error can be tenfold too, and isn't in the spread.", "200 °C": {"log10_of_the_rate_per_s": {"ωB97M-V": -12.6, "PBE0-D3(BJ)": -12.2, "r²SCAN-D4": -10.7, "ωB97M(2)": -13.5, "CCSD(T)": -14.0}, "spread_across_methods_in_powers_of_ten": 3.3, "in_ωB97M-V": {"set_by": "the saddle", "ΔH_kJ_per_mol": 128, "log10_of_the_prefactor_of_exp(−ΔH/RT)_per_s": 1.5}}, "300 °C": {"log10_of_the_rate_per_s": {"ωB97M-V": -10.0, "PBE0-D3(BJ)": -9.7, "r²SCAN-D4": -8.4, "ωB97M(2)": -10.7, "CCSD(T)": -11.1}, "spread_across_methods_in_powers_of_ten": 2.7, "in_ωB97M-V": {"set_by": "the saddle", "ΔH_kJ_per_mol": 127, "log10_of_the_prefactor_of_exp(−ΔH/RT)_per_s": 1.6}}, "400 °C": {"log10_of_the_rate_per_s": {"ωB97M-V": -8.2, "PBE0-D3(BJ)": -7.9, "r²SCAN-D4": -6.8, "ωB97M(2)": -8.8, "CCSD(T)": -9.1}, "spread_across_methods_in_powers_of_ten": 2.3, "in_ωB97M-V": {"set_by": "the saddle", "ΔH_kJ_per_mol": 128, "log10_of_the_prefactor_of_exp(−ΔH/RT)_per_s": 1.7}}}, "species": [{"species": "Si(nPr)(OMe)3", "name": "trimethoxy(propyl)silane", "formula": "C6H16O3Si", "spin": "singlet", "starts_relaxed": {"by the learned potential": 40, "by DFT, until clearly higher": 3}, "in_PBE0-D3(BJ)": {"bonds_to_the_centre": [{"ligand": "nPr", "count": 1, "distances_Å": {"Si–C": 1.853}, "bond_order": 0.82, "relaxed_force_constant_N_per_m": 302, "ligand's_intrinsic_charge_e": -0.31}, {"ligand": "OMe", "count": 2, "distances_Å": {"Si–O": 1.631}, "bond_order": 0.78, "relaxed_force_constant_N_per_m": 480, "ligand's_intrinsic_charge_e": -0.46}, {"ligand": "OMe", "count": 1, "distances_Å": {"Si–O": 1.642}, "bond_order": 0.75, "relaxed_force_constant_N_per_m": 454, "ligand's_intrinsic_charge_e": -0.47}], "angles_degrees": {"C–Si–O": [107, 112, 113], "O–Si–O": [105, 108, 112]}, "centre's_charge_e": {"intrinsic": 1.69, "Bader": 3.17}, "dipole_moment_D": 0.99, "highest_filled_level_eV": -7.83, "orbital_gap_eV": 7.65, "zero_point_energy_kJ_per_mol": 585.2, "entropy_at_298_K_J_per_mol_K": 517, "strongest_harmonic_infrared_bands_[cm⁻¹,km/mol]": [[839, 123], [1147, 555], [1216, 248], [3017, 122], [3116, 145]], "atoms_Å": "Si 0.000 0.000 0.000; C 4.178 0.383 -0.481; C 2.714 0.771 -0.366; C 1.799 -0.428 -0.126; H 4.525 -0.109 0.431; H 4.814 1.254 -0.653; H 4.335 -0.314 -1.309; H 2.585 1.490 0.448; H 2.400 1.292 -1.276; H 1.918 -1.161 -0.934; H 2.101 -0.948 0.791; C -1.366 1.687 1.576; O -0.157 1.042 1.245; H -1.203 2.275 2.479; H -2.166 0.965 1.768; H -1.687 2.355 0.772; C -0.850 0.081 -2.552; O -0.588 0.735 -1.334; H -1.517 -0.774 -2.410; H -1.328 0.792 -3.227; H 0.074 -0.271 -3.024; C -0.758 -2.255 1.255; O -0.931 -1.337 0.202; H 0.168 -2.827 1.139; H -1.596 -2.953 1.243; H -0.737 -1.755 2.229"}}, {"species": "HF", "name": "hydrogen fluoride", "formula": "HF", "smiles": "F", "spin": "singlet"}, {"species": "SiF(OMe)3", "name": "fluorotrimethoxysilane", "formula": "C3H9FO3Si", "spin": "singlet", "starts_relaxed": {"by the learned potential": 32, "by DFT, until clearly higher": 3}, "in_PBE0-D3(BJ)": {"bonds_to_the_centre": [{"ligand": "F", "count": 1, "distances_Å": {"Si–F": 1.598}, "bond_order": 0.64, "relaxed_force_constant_N_per_m": 505, "ligand's_intrinsic_charge_e": -0.57}, {"ligand": "OMe", "count": 3, "distances_Å": {"Si–O": 1.613}, "bond_order": 0.79, "relaxed_force_constant_N_per_m": 526, "ligand's_intrinsic_charge_e": -0.45}], "angles_degrees": {"F–Si–O": [109], "O–Si–O": [110]}, "centre's_charge_e": {"intrinsic": 1.91, "Bader": 3.29}, "dipole_moment_D": 0.15, "highest_filled_level_eV": -8.54, "orbital_gap_eV": 8.4, "zero_point_energy_kJ_per_mol": 346.8, "entropy_at_298_K_J_per_mol_K": 437, "strongest_harmonic_infrared_bands_[cm⁻¹,km/mol]": [[878, 216], [901, 181], [1158, 682], [1223, 409], [3034, 165]], "atoms_Å": "Si 0.000 0.000 0.000; F -0.356 -1.402 -0.677; C 0.289 -1.030 2.460; O -0.303 -0.095 1.581; H 1.371 -0.885 2.514; H -0.136 -0.876 3.451; H 0.083 -2.056 2.144; C -2.325 1.150 -0.683; O -0.912 1.147 -0.672; H -2.655 2.027 -1.241; H -2.723 1.208 0.333; H -2.719 0.255 -1.171; C 2.172 0.413 -1.519; O 1.562 0.315 -0.249; H 1.750 1.243 -2.092; H 3.235 0.594 -1.369; H 2.050 -0.512 -2.090"}}, {"species": "C3H8", "name": "propane", "formula": "C3H8", "smiles": "CCC", "spin": "singlet"}], "run_times": ["search over shapes, conformers and spins, with the learned potential OrbMol-v2, 4 runs (2 to 26 atoms): 10 to 84 s each on 4 vCPUs (AMD EPYC).", "PBE0-D3(BJ) relaxations and vibrations, in the DFT code, 2 runs (17 to 26 atoms): 55 to 113 s each on 8 vCPUs (AMD EPYC).", "single points in four functionals, with PBE0's charges and bond orders, in the DFT code, 2 runs (17 to 26 atoms): 45 to 95 s each on 8 vCPUs (AMD EPYC).", "PBE0-D3(BJ) relaxations and vibrations, in the DFT code, 2 runs (2 to 11 atoms): 4 to 12 s each on 4 vCPUs (AMD EPYC).", "single points in four functionals, with PBE0's charges and bond orders, in the DFT code, 2 runs (2 to 11 atoms): 9 to 34 s each on 4 vCPUs (AMD EPYC).", "CCSD(T) in a triple-zeta basis, and MP2 in a quadruple-zeta one, in the DFT code (26 atoms): 24 s on one H200.", "CCSD(T) in a triple-zeta basis, and MP2 in a quadruple-zeta one, in the DFT code (2 atoms): 3 s on 4 vCPUs (AMD EPYC).", "CCSD(T) in a triple-zeta basis, and MP2 in a quadruple-zeta one, in the DFT code (17 atoms): 157 s on 16 vCPUs (AMD EPYC).", "CCSD(T) in a triple-zeta basis, and MP2 in a quadruple-zeta one, in the DFT code (11 atoms): 12 s on 8 vCPUs (AMD EPYC).", "search for the saddle point, with the learned potential OrbMol-v2 (28 atoms): 769 s on 4 vCPUs (AMD EPYC).", "PBE0-D3(BJ) saddle search and vibrations, in the DFT code (28 atoms): 68 s on 16 vCPUs (AMD EPYC).", "single points in four functionals, with PBE0's charges and bond orders, in the DFT code (28 atoms): 59 s on 16 vCPUs (AMD EPYC).", "CCSD(T) in a triple-zeta basis, and MP2 in a quadruple-zeta one, in the DFT code (28 atoms): 40 s on one H100."]}